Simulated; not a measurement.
{"formula": "Pd12Pt3In", "space_group": "P4/mmm", "property": "relaxed structure and formation energy", "method": {"name": "r²SCAN", "program": "dft", "known_error": "On alloys and other crystals with few anions or none in our tests, it missed measured formation enthalpies by 0.05 eV per atom and volumes by 1.5% on average. Its competing phases and elements may have used any of our builds. Put on one zero, their energies agreed within 0.13 meV per atom in nine of ten, but about one magnetic run in fifty ended in another state."}, "notes": ["A learned potential took the relaxation's first steps, and DFT finished it. No distortion of lower symmetry was looked for, except any that an order of spins or orbitals brings, so the crystal may be unstable against one.", "The values with spin–orbit coupling rest on a further run, with no atom moved and the spins started along c. All the others leave it out.", "The hull is built from a list of measured and predicted phases of these elements, in the same method. Most of those were relaxed by a learned potential and then loosely by DFT, which in a few left the potential's cell as it was.", "In our tests the cohesive energies of 22 transition metals missed by 0.4 eV per atom on average, and a compound carries its elements' errors in proportion.", "The states at the Fermi level are averaged over about 0.1 eV.", "A label such as Pd1 counts that element's sites, in the structure's order.", "The formation energy is relative to fcc Pd (ferromagnetic in r²SCAN, unlike the real metal; the moments lower that metal by about 10 meV per Pd atom), fcc Pt and tetragonal In.", "Our list of phases has no other structure of this formula, so none was compared.", "The magnetic orders were compared without spin–orbit coupling, which is strong on Pt, and can change which is lowest."], "caution": "Some of these results are doubtful; see the notes after them.", "structure": {"cell": {"a": 3.93, "c": 15.773}, "sites": [["Pd", "1a", 0, 0, 0], ["Pd", "1b", 0, 0, 0.5], ["Pd", "2g", 0, 0, 0.2475], ["Pd", "4i", 0, 0.5, 0.1231], ["Pd", "4i", 0, 0.5, 0.3717], ["Pt", "1c", 0.5, 0.5, 0], ["Pt", "2h", 0.5, 0.5, 0.2458], ["In", "1d", 0.5, 0.5, 0.5]], "relaxed_in": "r²SCAN", "before_relaxation": {"source": "a calculated one from the Alexandria database", "space_group": "P4/mmm", "cell": {"a": 3.964, "c": 15.95}, "sites": [["Pd", "1a", 0, 0, 0], ["Pd", "1b", 0, 0, 0.5], ["Pd", "2g", 0, 0, 0.2475], ["Pd", "4i", 0, 0.5, 0.1229], ["Pd", "4i", 0, 0.5, 0.3714], ["Pt", "1c", 0.5, 0.5, 0], ["Pt", "2h", 0.5, 0.5, 0.2457], ["In", "1d", 0.5, 0.5, 0.5]]}}, "values": {"formation_energy_eV_per_atom": -0.136, "energy_above_hull_meV_per_atom": 12, "cohesive_energy_eV_per_atom": 4.43, "band_gap_eV": 0.0, "states_at_fermi_level_per_eV_per_atom": 1.37, "unenhanced_sommerfeld_coefficient_mJ_per_K2_per_mol_of_atoms": 3.22, "density_g_per_cm3": 13.48, "volume_Å3_per_atom": 15.23, "magnetic_order": "ferromagnetic", "kind_of_order_is_decided_in_this_method": false, "net_moment_μB_per_formula_unit": 3.15, "formation_energy_with_spin_orbit_eV_per_atom": -0.142, "band_gap_with_spin_orbit_eV": 0.0, "states_at_fermi_level_with_spin_orbit_per_eV_per_atom": 1.36, "dimensions_of_bonding": 3, "is_polar": false, "nearest_neighbours_Å": {"Pd–Pd": 2.76, "Pd–Pt": 2.76, "Pd–In": 2.78}, "neighbours": {"Pd1, Pd3 and Pd4": "8 Pd at 2.76 to 2.78 Å and 4 Pt at 2.76 to 2.78 Å [cuboctahedron]", "Pd2": "4 In at 2.78 Å and 8 Pd at 2.82 Å [cuboctahedron]", "Pd5": "8 Pd (2 at 2.77, 4 at 2.78 and 2 at 2.82 Å), 2 Pt at 2.79 Å and 2 In at 2.82 Å [cuboctahedron]", "Pt1 and Pt2": "12 Pd at 2.76 to 2.79 Å [cuboctahedron]", "In": "12 Pd (4 at 2.78 and 8 at 2.82 Å) [cuboctahedron]"}, "shortest_distances_of_other_pairs_Å": {"Pt–Pt": 3.88, "In–In": 3.93}, "lowest_mixture_of_other_formulas": [{"formula": "Pd3Pt", "space_group": "Cmmm", "share_of_atoms": 0.562, "formation_energy_eV_per_atom": -0.026, "structure_is_by_analogy": true}, {"formula": "Pd4In", "space_group": "I4/m", "share_of_atoms": 0.312, "formation_energy_eV_per_atom": -0.414, "structure_is_from": "our own calculations"}, {"formula": "Pd5Pt3", "space_group": "R-3m", "share_of_atoms": 0.125, "formation_energy_eV_per_atom": -0.035, "structure_is_from": "Alexandria"}], "energy_above_that_mixture_meV_per_atom": 12}, "notes_on_the_results": {"notes": ["The relaxed crystal is itself among the listed phases, one from Alexandria.", "The magnetic order is undecided, since the lowest states are too close to rank with confidence. DFT often gives a metal weak moments that the real one lacks, so this one's may not be real.", "Spin–orbit coupling takes its largest spin moment from 0.34 to 0.06 μB."]}, "run_times": {"relaxation_and_ground_state": ["The learned potential PET-MAD, first guess at the structure, which DFT may not use (16 atoms): 10 s on 4 vCPUs (AMD EPYC).", "r²SCAN single point, 13 runs (16 atoms): from 16 s (32 k-points, spin-polarised) to 3.8 min (196 k-points, spin-polarised, light settings) on 4 vCPUs (Intel Xeon), summing to 15 min.", "r²SCAN single point, 7 runs: from 10 s (16 atoms, 200 k-points, spin-polarised, light settings) to 93 s (32 atoms, 576 k-points, spin-polarised) on 16 vCPUs, summing to 4.2 min.", "r²SCAN relaxation, 6 runs: from 19 s (16 atoms, 196 k-points, spin-polarised, 4 steps) to 2.2 min (32 atoms, 576 k-points, spin-polarised, 4 steps) on 16 vCPUs (AMD EPYC), summing to 5.2 min.", "r²SCAN single point (32 atoms, 100 k-points, spin-polarised, light settings): 3.1 min on 16 vCPUs (Intel Xeon).", "r²SCAN single point with band energies (16 atoms, 1,152 k-points, bands at 111 k-points, spin-polarised): 46 s on 16 vCPUs (AMD EPYC).", "r²SCAN single point with density of states (16 atoms, 98 k-points, 784-point k-mesh for the density of states, spin-polarised): 17 s on 16 vCPUs (AMD EPYC).", "r²SCAN+SOC single point with density of states (16 atoms, 98 k-points, 784-point k-mesh for the density of states): 97 s on 16 vCPUs (Intel Xeon).", "Together these used 5.1 vCPU-hours."]}}